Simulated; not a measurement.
{"formula": "Zr7Co3", "space_group": "P6_3mc", "property": "Bader charges", "method": {"name": "r²SCAN, with Bader's analysis of the density", "program": "our DFT code", "known_error": "In our tests on over 100 crystals, our DFT code's and VASP's mean charges of an element differed by 0.01 e in the median, and by about 0.3 e at most, in perchlorates, where our DFT code's match a calculation with all the electrons."}, "notes": ["Sites are numbered by element in the order of the structure's list, and are given only where an element's atoms differ by 0.05 e or more.", "A Bader charge is not an oxidation state: in a salt it's usually smaller, and in an alloy it also counts how the atoms share the space.", "Our own script averages the atoms' charges, and gives any maximum of the density on a bond between two like atoms of a non-metal or metalloid to those atoms.", "Electrons between the atoms, as in an electride, count as an atom's unless the density has a maximum there.", "The remaining notes are on the crystal's structure and ground state.", "r²SCAN puts the magnetic metals Cr, Fe and Co too low in energy beside many of their compounds, so one that has been made can seem unstable, most of all where that element is among its competing phases."], "values": {"mean_charges_e": {"Zr": 0.91, "Co": -2.11}, "charges_of_unlike_sites_e": {"Zr1": 0.86, "Zr2": 1.06, "Zr3": 0.77}, "mean_basin_volumes_Å3": {"Zr": 18.1, "Co": 21.9}}, "structure": {"cell": {"a": 8.901, "c": 5.601}, "sites": [["Zr", "2b", "1/3", "2/3", 0], ["Zr", "6c", 0.1298, 0.8702, 0.2024], ["Zr", "6c", 0.4616, 0.5384, 0.5084], ["Co", "6c", 0.1889, 0.8111, 0.7552]], "relaxed_in": "r²SCAN", "starting_structure": "a calculated one from the Alexandria database"}, "ground_state": {"method": "r²SCAN", "program": "our DFT code", "energy_above_hull_meV_per_atom": 29, "magnetic_order": "none"}, "run_times": {"this_property": ["Our DFT code, r²SCAN single point with Bader charges (20 atoms, 324 k-points): 47 s on 16 vCPUs (Intel Xeon)."]}}